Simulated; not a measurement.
{"formula": "KFeCr2O8", "space_group": "C2/m", "property": "lattice thermal conductivity", "of": {"temperature_K": 300}, "method": {"name": "the phonons' Boltzmann equation by relaxation times, with three-phonon and isotope scattering but none by spins, and wave-like tunnelling between branches, on forces from r²SCAN+U", "program": "The DFT code and phono3py 4.13, with our own scripts for the force constants", "known_error": "In our tests near 300 K, some in PBEsol, crystals that were too anharmonic for this method or had imaginary modes came out at 0.3 to 4 times the measured value."}, "notes": ["The crystal is taken as perfectly ordered, and any mixing of its elements on one kind of site, as in a solid solution, would usually lower the conductivity, and greatly if their masses differ widely.", "The forces are those of the antiferromagnetic state that was calculated, at 0 K. Heat that the spins carry is left out, and so is their scattering of phonons. That scattering would lower the lattice's part, above all where the spins are disordered. In our test at 300 K, MnF₂, MnO and MnTe, and NiO and Fe₂O₃ with a U, came out at 0.7 to 1.4 times their measured conductivities, but Cr₂O₃ at 3.4 times.", "An element's sites are numbered in the order in which the structure lists them.", "Wavevectors q are in the reciprocal axes of the conventional cell.", "The remaining notes are on the crystal's structure and ground state.", "In our tests on oxides, the gap in r²SCAN with a U missed measured ones by 0.5 eV on average, and was about as often too wide as too narrow.", "r²SCAN+U can choose the wrong magnetic order, or give one to a crystal that really has none."], "caution": "Some of these results are doubtful; see the notes after them.", "values": {"conductivity_W_per_m_K": null}, "structure": {"cell": {"a": 8.64, "b": 5.496, "c": 7.682, "beta": 94.9}, "sites": [["K", "2a", 0, 0, 0], ["Fe", "2c", 0, 0, 0.5], ["Cr", "4i", 0.3743, 0, 0.7074], ["O", "4i", 0.2284, 0, 0.5568], ["O", "4i", 0.3152, 0, 0.8986], ["O", "8j", 0.0191, 0.2513, 0.3156]], "relaxed_in": "r²SCAN+U (U = 2.5 eV on Fe and 1 eV on Cr)", "starting_structure": "a calculated one from the Materials Project"}, "ground_state": {"method": "r²SCAN+U", "program": "dft", "energy_above_hull_meV_per_atom": 0, "magnetic_order": "antiferromagnetic"}, "notes_on_the_results": {"notes": ["The conductivity isn't settled, since the fitted force constants give imaginary phonons, among them one of 10i cm⁻¹ at q = (3/5, 0, −3/7) (in the Brillouin zone of C2/m), moving the atoms mostly along b, with 50% of its kinetic energy on O (38% on O3) and 39% on K, which may be the fit's error or a real instability.", "With the imaginary modes simply left out, phono3py gives 1.6 W/(m K) at 300 K, as a mean over directions, with principal values from 0.95 to 2.3. That is by relaxation times and tunnelling, and without four-phonon scattering. It may be far off, and counts as no value. In our test in DFT, five real crystals with modes of up to 110i cm⁻¹ came out at 0.3 to 1.9 times their measured conductivities.", "Its harmonic spectrum, by frozen waves, leaves it unsettled whether any mode is imaginary. The lowest came out at 13i cm⁻¹ at q = (1, 0, 1/2)."]}, "run_times": {"this_property": ["Drawing of randomly displaced supercells: 2 s on 4 vCPUs (Intel Xeon).", "r²SCAN+U single point, 62 runs (spin-polarised): from 10 s (72 atoms, 3 k-points) to 80 s (120 atoms, 6 k-points) on 16 vCPUs (AMD EPYC), summing to 33 min.", "PBEsol+U single point (24 atoms, 24 k-points, spin-polarised): 18 s on 4 vCPUs (AMD EPYC).", "PBEsol+U single point (24 atoms, 120 k-points, spin-polarised): 10 s on 16 vCPUs (AMD EPYC).", "PBEsol+U relaxation (24 atoms, 24 k-points, spin-polarised, 7 steps): 15 s on 16 vCPUs (AMD EPYC).", "PBEsol+U single point with band energies, 3 runs (24 atoms, 120 k-points, spin-polarised): from 14 s (bands at 10 k-points) to 25 s (bands at 66 k-points) on 16 vCPUs (AMD EPYC), summing to 61 s.", "PBEsol+U DFPT permittivity and Born charges with their ground state (24 atoms, 48 k-points, further k-points of its own for the field's response, spin-polarised): 45 s on 16 vCPUs (AMD EPYC).", "phono3py, harmonic phonons, after a fit of force constants to given forces (12 atoms, 630 q-points): 96 s on 16 vCPUs (AMD EPYC).", "phono3py, phonon Boltzmann transport by relaxation times with three-phonon scattering, after a fit of force constants to given forces (12 atoms, 630 q-points): 4.3 min on 16 vCPUs (AMD EPYC).", "Together these used 11 vCPU-hours."]}}